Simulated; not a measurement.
{"formula": "Mg4NiAg", "space_group": "P4/mmm", "property": "relaxed structure and formation energy", "method": {"name": "r²SCAN", "program": "dft", "known_error": "On alloys and other crystals with few anions or none in our tests, it missed measured formation enthalpies by 0.05 eV per atom and volumes by 1.5% on average. Its competing phases and elements may have used any of our builds. Put on one zero, their energies agreed within 0.13 meV per atom in nine of ten, but about one magnetic run in fifty ended in another state."}, "notes": ["A learned potential took the relaxation's first steps, and DFT finished it. No distortion of lower symmetry was looked for, except any that an order of spins or orbitals brings, so the crystal may be unstable against one.", "The hull is built from a list of measured and predicted phases of these elements, in the same method. Most of those were relaxed by a learned potential and then loosely by DFT, which in a few left the potential's cell as it was.", "In our tests the cohesive energies of 22 transition metals missed by 0.4 eV per atom on average, and a compound carries its elements' errors in proportion.", "The states at the Fermi level are averaged over about 0.1 eV.", "A label such as Mg1 counts that element's sites, in the structure's order.", "The formation energy is relative to hcp Mg, ferromagnetic fcc Ni and fcc Ag.", "Our list of phases has no other structure of this formula, so none was compared."], "values": {"formation_energy_eV_per_atom": -0.1, "energy_above_hull_meV_per_atom": 41, "cohesive_energy_eV_per_atom": 2.49, "band_gap_eV": 0.0, "states_at_fermi_level_per_eV_per_atom": 0.4, "unenhanced_sommerfeld_coefficient_mJ_per_K2_per_mol_of_atoms": 0.94, "density_g_per_cm3": 4.09, "volume_Å3_per_atom": 17.85, "magnetic_order": "none", "list_of_orders": [{"order": "parallel spins (0.3 μB on Ni)", "energy_meV_per_magnetic_atom": -1.6}, {"order": "no moments", "energy_meV_per_magnetic_atom": 0}], "dimensions_of_bonding": 3, "is_polar": false, "nearest_neighbours_Å": {"Mg–Ni": 2.66, "Mg–Ag": 2.83}, "neighbours": {"Mg1": "4 Ag at 2.83 Å and 8 Mg (4 at 3.11 and 4 at 3.20 Å)", "Mg2": "4 Ni at 2.66 Å and 9 Mg (1 at 2.80, 4 at 3.11 and 4 at 3.20 Å)", "Ni": "8 Mg at 2.66 Å [cube]", "Ag": "8 Mg at 2.83 Å and 4 Ag at 3.20 Å [distorted cuboctahedron]"}, "shortest_distances_of_other_pairs_Å": {"Ni–Ni": 3.2}, "lowest_mixture_of_other_formulas": [{"formula": "Mg2Ag", "space_group": "Fd-3m", "share_of_atoms": 0.5, "formation_energy_eV_per_atom": -0.16, "structure_is_from": "Alexandria"}, {"formula": "Mg2Ni", "space_group": "P6_222", "share_of_atoms": 0.5, "formation_energy_eV_per_atom": -0.123, "structure_is_from": "the Materials Project"}], "energy_above_that_mixture_meV_per_atom": 41}, "structure": {"cell": {"a": 3.2, "c": 10.462}, "sites": [["Mg", "2g", 0, 0, 0.338], ["Mg", "2h", 0.5, 0.5, 0.134], ["Ni", "1a", 0, 0, 0], ["Ag", "1d", 0.5, 0.5, 0.5]], "relaxed_in": "r²SCAN", "before_relaxation": {"source": "a calculated one from the Alexandria database", "space_group": "P4/mmm", "cell": {"a": 3.176, "c": 10.936}, "sites": [["Mg", "2g", 0, 0, 0.337], ["Mg", "2h", 0.5, 0.5, 0.1318], ["Ni", "1a", 0, 0, 0], ["Ag", "1d", 0.5, 0.5, 0.5]]}}, "notes_on_the_results": {"notes": ["This is the lowest state found from nine collinear starts. The list's distances and energies, per Ni, are from rougher runs with fewer k-points, on the structure to which parallel spins first relaxed. With the two compared states relaxed and with the full k-points, the lowest of them loses its moments."]}, "run_times": {"relaxation_and_ground_state": ["The learned potential PET-OMat, first guess at the structure, which DFT may not use (6 atoms): 7 s on 4 vCPUs (Intel Xeon).", "r²SCAN single point, 17 runs: from 7 s (6 atoms, 288 k-points, light settings) to 61 s (12 atoms, 144 k-points, spin-polarised, light settings) on 4 vCPUs (AMD EPYC), summing to 5.6 min.", "r²SCAN single point, 3 runs (spin-polarised): from 22 s to 23 s (both of those: 12 atoms, 484 k-points) on 16 vCPUs (AMD EPYC), summing to 68 s.", "r²SCAN relaxation, 5 runs: from 7 s (6 atoms, 768 k-points, 4 steps) to 22 s (12 atoms, 484 k-points, 7 steps) on 16 vCPUs (AMD EPYC), summing to 81 s.", "r²SCAN single point with band energies (6 atoms, 432 k-points, bands at 207 k-points): 15 s on 4 vCPUs (AMD EPYC).", "Together these used 63 vCPU-minutes."]}}